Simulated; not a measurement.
{"formula": "RbFeCrTe3", "space_group": "P2_1/m", "property": "Bader charges", "method": {"name": "r²SCAN+rVV10, with Bader's analysis of the density", "program": "our DFT code", "known_error": "In our tests on over 100 crystals, our DFT code's and VASP's mean charges of an element differed by 0.01 e in the median, and by about 0.3 e at most, in perchlorates, where our DFT code's match a calculation with all the electrons."}, "notes": ["Sites are numbered by element in the order of the structure's list, and are given only where an element's atoms differ by 0.05 e or more.", "A Bader charge is not an oxidation state: in a salt it's usually smaller, and in an alloy it also counts how the atoms share the space.", "Our own script averages the atoms' charges, and gives any maximum of the density on a bond between two like atoms of a non-metal or metalloid to those atoms.", "Electrons between the atoms, as in an electride, count as an atom's unless the density has a maximum there.", "The values leave out spin–orbit coupling.", "The remaining notes are on the crystal's structure and ground state.", "r²SCAN+rVV10 can give a metal moments that are too large, or that the real one lacks, and can choose the wrong order.", "r²SCAN puts the magnetic metals Cr, Fe and Co too low in energy beside many of their compounds, so this crystal's energy above the hull may be too high."], "caution": "The crystal's structure or ground state is in some doubt; see the notes after the results.", "structure": {"cell": {"a": 9.416, "b": 4.05, "c": 10.265, "beta": 113.72}, "sites": [["Rb", "2e", 0.2226, 0.25, 0.2461], ["Fe", "2e", 0.07, 0.25, 0.5836], ["Cr", "2e", 0.6743, 0.25, 0.153], ["Te", "2e", 0.127, 0.25, 0.8544], ["Te", "2e", 0.5287, 0.25, 0.8633], ["Te", "2e", 0.7613, 0.25, 0.4486]], "relaxed_in": "r²SCAN+rVV10", "starting_structure": "a calculated one from the Open Quantum Materials Database"}, "values": {"mean_charges_e": {"Rb": 0.79, "Fe": 0.58, "Cr": 1.02, "Te": -0.79}, "charges_of_unlike_sites_e": {"Te1": -0.88, "Te2": -0.72, "Te3": -0.78}, "mean_basin_volumes_Å3": {"Rb": 28.9, "Fe": 14.5, "Cr": 12.3, "Te": 40.6}}, "ground_state": {"method": "r²SCAN+rVV10", "program": "our DFT code", "energy_above_hull_meV_per_atom": 11, "magnetic_order": "ferrimagnetic", "kind_of_order_is_decided_in_this_method": false}, "notes_on_the_results": {"notes": ["The remaining notes are on the crystal's structure and ground state.", "The magnetic order is undecided, since the lowest states are too close to rank with confidence."]}, "run_times": {"this_property": ["Our DFT code, r²SCAN+rVV10 single point with Bader charges (12 atoms, 240 k-points, spin-polarised): 85 s on 16 vCPUs (Intel Xeon)."]}}